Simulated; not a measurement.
{"formula": "TiO2", "space_group": "P4_2/mnm", "property": "Seebeck coefficient against doping and temperature", "of": {"carriers": "holes"}, "method": {"name": "Boltzmann equation at a constant relaxation time, on HSE06's bands with spin–orbit coupling, as our own script fitted them to its levels and r²SCAN's", "program": "The DFT code and BoltzTraP2 26.3.1", "known_error": "In our only tests with gaps over 1 eV in r²SCAN, on three oxides and TiCoSb, whose gaps reach 2.2 eV, it fell short of all 14 measured coefficients, typically by a third."}, "notes": ["BoltzTraP2 interpolated the bands from 423 k-points that symmetry leaves distinct, and misses further points near the edges by about 1 meV.", "Each mass is that of one parabolic band with as many holes and the same conductivity or Seebeck coefficient.", "The values without an axis are for grains of all orientations side by side.", "While one sign of carrier conducts, the coefficient depends on how the relaxation time changes with energy, and not on its length. The second set of values has scattering in proportion to the density of states, which in doped crystals missed measurements by more, nearly always falling short, and sometimes had the wrong sign.", "Doping only moves the Fermi level in the static crystal's bands, which is crude at 10²¹ per cm³. Phonon drag and polarons are left out, and whether the crystal can be so doped or so heated isn't calculated.", "The remaining notes are on the crystal's structure and ground state.", "A real form can lie above another if it is made at high pressure or temperature. DFT can also misrank two forms, as r²SCAN puts rutile above anatase, and hcp Co above bcc.", "The gap in r²SCAN is typically 20 to 30% too narrow, by our tests."], "caution": "Some of these results are doubtful; see the notes after them.", "values": {"net_doping_per_cm3": [1e+18, 1e+19, 1e+20, 1e+21], "seebeck_coefficient_microvolt_per_K": {"300 K": [597, 399, 206, 56], "600 K": [677, 479, 282, 106], "900 K": [727, 528, 332, 149]}, "seebeck_coefficient_with_scattering_by_density_of_states_microvolt_per_K": {"300 K": [559, 362, 175, 37], "600 K": [640, 442, 246, 73], "900 K": [683, 484, 288, 103]}, "seebeck_coefficient_by_axis_microvolt_per_K": {"a": {"300 K": [596, 398, 205, 56], "600 K": [676, 478, 282, 106], "900 K": [726, 528, 331, 149]}, "c": {"300 K": [600, 402, 208, 57], "600 K": [679, 480, 284, 107], "900 K": [728, 530, 333, 151]}}, "conductivity_over_relaxation_time_1e18_per_ohm_m_s": {"300 K": [0.014, 0.14, 1.4, 15], "600 K": [0.014, 0.14, 1.4, 14], "900 K": [0.014, 0.14, 1.4, 14]}, "conductivity_over_relaxation_time_by_axis_1e18_per_ohm_m_s": {"a": {"300 K": [0.015, 0.15, 1.5, 16], "600 K": [0.016, 0.16, 1.6, 16], "900 K": [0.015, 0.15, 1.5, 15]}, "c": {"300 K": [0.011, 0.11, 1.1, 12], "600 K": [0.011, 0.11, 1.1, 12], "900 K": [0.011, 0.11, 1.1, 11]}}, "fermi_level_below_the_valence_band_top_eV": {"300 K": [-0.12, -0.05, 0.02, 0.17], "600 K": [-0.28, -0.16, -0.03, 0.16], "900 K": [-0.47, -0.29, -0.1, 0.14]}, "conductivity_mass_in_electron_masses": {"300 K": [2.1, 2.1, 2.0, 1.9], "600 K": [2.0, 2.0, 2.0, 2.0], "900 K": [2.0, 2.0, 2.0, 2.0]}, "seebeck_mass_in_electron_masses": {"300 K": [2.2, 2.2, 2.2, 1.9], "600 K": [2.1, 2.1, 2.1, 1.9], "900 K": [2.0, 2.0, 2.0, 2.0]}, "highest_power_factor_over_relaxation_time_1e10_W_per_m_K2_s": {"300 K": 6.6, "600 K": 17, "900 K": 31}, "doping_at_that_power_factor_per_cm3": {"300 K": 3e+20, "600 K": 6e+20, "900 K": 1e+21}, "seebeck_coefficient_at_that_power_factor_microvolt_per_K": {"300 K": 136, "600 K": 145, "900 K": 149}, "gap_of_these_bands_eV": 3.38}, "structure": {"cell": {"a": 4.597, "c": 2.953}, "sites": [["Ti", "2a", 0, 0, 0], ["O", "4f", 0.3046, 0.3046, 0]], "relaxed_in": "r²SCAN", "starting_structure": "a measured one from the Crystallography Open Database"}, "ground_state": {"method": "r²SCAN", "program": "dft", "energy_above_hull_meV_per_atom": 14, "magnetic_order": "none"}, "notes_on_the_results": {"notes": ["The bands are r²SCAN's, corrected by a fit to HSE06's own levels at 69 k-points. Near the edges the fit misses a point that is left out of it by about 2 meV, on average.", "The bands have a gap of 3.38 eV, against a gap of 2.22 eV in r²SCAN with spin–orbit coupling.", "Within 0.3 eV of their top, the valence bands have maxima at Γ (one valley).", "The highest power factor is sought among the dopings of 10¹⁷ to 10²¹ per cm³ that give the coefficient the carriers' own sign, and leave the Fermi level within 0.5 eV of the gap. At 900 K it is still rising at one of those limits.", "The remaining notes are on the crystal's structure and ground state.", "The crystal lies 14 meV per atom above another structure of this formula, a measured one (COD 7206075) in space group I4_1/amd."]}, "run_times": {"this_property": ["r²SCAN+SOC single point with band energies, 3 runs (6 atoms, 144 k-points): from 14 s (bands at 21 k-points) to 26 s (bands at 74 k-points) on 4 vCPUs, summing to 56 s.", "r²SCAN+SOC single point with band energies, 2 runs (6 atoms, 144 k-points): 15 s (bands at 150 k-points) and 22 s (bands at 211 k-points) on 16 vCPUs (AMD EPYC).", "Gaussian-process model of a hybrid's correction to the bands, 3 runs: 2 s each on 4 vCPUs (AMD EPYC), summing to 6 s.", "HSE06+SOC single point with band energies, 2 runs (6 atoms, 108 k-points, light settings): 4.3 min (bands at 20 k-points) and 5.0 min (bands at 28 k-points) on 16 vCPUs (AMD EPYC).", "BoltzTraP2, band interpolation and Boltzmann transport (6 atoms, 9 bands, 423 irreducible k-points): 8 s on 4 vCPUs (AMD EPYC).", "BoltzTraP2, band interpolation and search for valleys (6 atoms, 9 bands, 423 irreducible k-points): 5 s on 4 vCPUs (AMD EPYC).", "Together these used 2.7 vCPU-hours."]}}